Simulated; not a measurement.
{"formula": "CuAl2Si2O7F2", "space_group": "Pnma", "property": "electric field gradients and quadrupole couplings", "method": {"name": "r²SCAN+U (U = 3 eV on Cu)", "program": "dft", "known_error": "In our tests on 74 crystals, none a known magnet or with a U, 83 quadrupole couplings lay typically 10% from the measured ones, but small ones can be far off, and in four salts with nearly degenerate d orbitals Fe's Mössbauer splittings were mostly 1.6 to 3 times too large."}, "notes": ["The gradients are for atoms at rest. Vzz is the tensor's principal value of largest size. A coupling is the size of eQVzz/h, for the isotope's tabulated quadrupole moment Q (Stone, IAEA, INDC(NDS)-0833, 2021). A site's number counts its element's sites in the structure's order.", "The gradients are those of the magnetic state, whose order, uneven filling of the orbitals or slight distortion can give a site a gradient or an asymmetry that the structure's symmetry forbids. Where it makes a site's atoms differ, the largest is given. An NQR line leaves out the hyperfine field of that order, which would split it.", "The remaining notes are on the crystal's structure and ground state.", "In our tests on ten oxides and oxychlorides of divalent Cu, the gap in r²SCAN with a U missed measured ones by 0.4 eV on average, and was from 1.0 too narrow to 0.4 too wide.", "r²SCAN+U can choose the wrong magnetic order, or give one to a crystal that really has none."], "caution": "Some of these results are doubtful; see the notes after them.", "structure": {"cell": {"a": 8.867, "b": 14.062, "c": 4.756}, "sites": [["Cu", "4c", 0.1432, 0.25, 0.1346], ["Al", "8d", 0.1312, 0.0497, 0.0957], ["Si", "8d", 0.0618, 0.6463, 0.4043], ["O", "4c", 0.4753, 0.25, 0.7564], ["O", "8d", 0.0134, 0.5582, 0.1999], ["O", "8d", 0.0339, 0.1436, 0.3042], ["O", "8d", 0.2427, 0.6463, 0.4659], ["F", "8d", 0.2463, 0.5317, 0.8953]], "relaxed_in": "r²SCAN+U (U = 3 eV on Cu)", "starting_structure": "a calculated one from the Materials Project"}, "values": {"sites": {"Cu": {"Vzz_1e21_V_per_m2": -15.1, "asymmetry": 0.08, "Vzz_axis": "at 90° to its shortest bond (to O)", "isotope": "63Cu", "quadrupole_coupling_size_MHz": 80.1, "highest_NQR_line_MHz": 40.1}, "Al": {"Vzz_1e21_V_per_m2": 0.67, "asymmetry": 0.56, "isotope": "27Al", "quadrupole_coupling_size_MHz": 2.36, "highest_NQR_line_MHz": 0.672}, "Si": {"Vzz_1e21_V_per_m2": 1.72, "asymmetry": 0.19}, "O1": {"Vzz_1e21_V_per_m2": 7.91, "asymmetry": 0.83, "isotope": "17O", "quadrupole_coupling_size_MHz": 4.9, "highest_NQR_line_MHz": 1.33}, "O2": {"Vzz_1e21_V_per_m2": -7.13, "asymmetry": 0.97, "isotope": "17O", "quadrupole_coupling_size_MHz": 4.41, "highest_NQR_line_MHz": 1.17}, "O3": {"Vzz_1e21_V_per_m2": -7.59, "asymmetry": 0.69, "isotope": "17O", "quadrupole_coupling_size_MHz": 4.7, "highest_NQR_line_MHz": 1.31}, "O4": {"Vzz_1e21_V_per_m2": -6.95, "asymmetry": 0.91, "isotope": "17O", "quadrupole_coupling_size_MHz": 4.3, "highest_NQR_line_MHz": 1.16}, "F": {"Vzz_1e21_V_per_m2": 10.3, "asymmetry": 0.09}}}, "ground_state": {"method": "r²SCAN+U", "program": "dft", "energy_above_hull_meV_per_atom": 0, "magnetic_order": "antiferromagnetic"}, "notes_on_the_results": {"notes": ["Among the atoms of Cu, Vzz lies along 2 different directions.", "By Löwdin's projections, Cu's d orbitals hold 9.25 electrons, and dxy + dx²−y² − (dxz + dyz)/2 − dz² is −0.68, with z along the axis of Vzz. These counts move charge from anions to cations, so they compare only between sites with like neighbours, and to about 0.03 electron. A positive imbalance makes Vzz more positive, but uneven p orbitals, which aren't counted, often outweigh it.", "Where the asymmetry is near 1, Vzz's sign and axis say little.", "The remaining notes are on the crystal's structure and ground state.", "The electrons with a U may settle in several states, and this is the lowest that a search found in this cell."]}, "run_times": {"this_property": ["r²SCAN+U single point with electric field gradients (56 atoms, 72 k-points, spin-polarised): 2.2 min on 16 vCPUs (AMD EPYC).", "r²SCAN+U single point (56 atoms, 72 k-points, spin-polarised): 2.4 min on 16 vCPUs (AMD EPYC).", "Together these used 73 vCPU-minutes."]}}